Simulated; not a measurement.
{"formula": "CaMg4Ga", "space_group": "Pmma", "property": "plasma frequency and Fermi velocity", "method": {"name": "r²SCAN", "program": "The DFT code and BoltzTraP2 26.3.1", "known_error": "In our tests on 28 metals, its plasma frequencies missed the measured ones by 13% in the median and were mostly too high, most of all in the magnets Fe and FeSn, at 1.7 and 2.6 times the measured."}, "notes": ["BoltzTraP2 interpolated the bands from 822 irreducible k-points. The sums over the Fermi surface are at 300 K, without spin–orbit coupling. The plasma frequency is Drude's, unscreened. All electrons are taken to have one mean free path λ, which isn't calculated. Correlations that make electrons heavier are left out."], "values": {"plasma_frequency_eV": 3.96, "rms_fermi_velocity_1e5_m_per_s": 6.51, "resistivity_times_mean_free_path_1e-16_ohm_m2": 21.6, "lowest_plasma_frequency_eV": 3.24, "highest_plasma_frequency_eV": 4.61, "resistivity_times_mean_free_path_along_best_axis_1e-16_ohm_m2": 16.7, "resistivity_times_mean_free_path_along_worst_axis_1e-16_ohm_m2": 28.7}, "structure": {"cell": {"a": 8.489, "b": 4.423, "c": 7.752}, "sites": [["Ca", "2e", 0.25, 0, 0.3909], ["Mg", "2a", 0, 0, 0], ["Mg", "2f", 0.25, 0.5, 0.0436], ["Mg", "4j", 0.0609, 0.5, 0.6953], ["Ga", "2e", 0.25, 0, 0.7848]], "relaxed_in": "r²SCAN", "starting_structure": "a calculated one from the Alexandria database"}, "ground_state": {"method": "r²SCAN", "program": "dft", "energy_above_hull_meV_per_atom": 36, "magnetic_order": "none"}, "notes_on_the_results": {"notes": ["The plasma frequency is 4.61 eV along a, 3.91 along b and 3.24 along c, with a root mean square of 3.96. On their own k-mesh, these sums have 0.34 states per eV and atom at the Fermi level.", "The resistivity times λ is 16.7 × 10⁻¹⁶ Ω m² along a, 22.7 along b and 28.7 along c, with a harmonic mean of 21.6."]}, "run_times": {"this_property": ["r²SCAN single point with band energies, 7 runs (12 atoms, 160 k-points): from 8 s (bands at 60 k-points) to 28 s (bands at 822 k-points) on 16 vCPUs (AMD EPYC), summing to 1.8 min.", "BoltzTraP2, band interpolation and Boltzmann transport, 4 runs (12 atoms, 7 bands): from 5 s (60 irreducible k-points) to 8 s (822 irreducible k-points) on 4 vCPUs (AMD EPYC), summing to 25 s.", "Together these used 30 vCPU-minutes."]}}